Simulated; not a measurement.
{"formula": "Na2CN2", "space_group": "C2/m", "property": "effective masses", "method": {"name": "r²SCAN without spin–orbit coupling or phonons, as the bare bands' conductivity masses, averaged over each edge's carriers at 300 K", "program": "Our DFT code and BoltzTraP2 26.3.1", "known_error": "We have no test on bands as narrow as its holes', whose masses depend strongly on the functional, and whose real carriers often hop as small polarons, while in our tests the electrons' masses of 12 semiconductors were 8% off HSE06's."}, "notes": ["A carrier's mass is the harmonic mean over directions.", "The distance to the next band is the least at one k-point, among the states within 0.1 eV of the edge.", "Coordinates of k are in the reciprocal axes of the conventional cell.", "The remaining notes are on the crystal's structure and ground state.", "The gap in r²SCAN is typically 20 to 30% too narrow, by our tests."], "caution": "The crystal's structure or ground state is in some doubt; see the notes after the results.", "structure": {"cell": {"a": 5.016, "b": 4.953, "c": 5.439, "beta": 108.99}, "sites": [["Na", "4i", 0.3224, 0, 0.693], ["C", "2a", 0, 0, 0], ["N", "4i", 0.1625, 0, 0.2259]], "relaxed_in": "r²SCAN", "starting_structure": "a calculated one from the Materials Project"}, "values": {"electron_mass_mₑ": 0.69, "electron_masses_by_direction_mₑ": {"along b": 0.59, "at 7° from a": 0.63, "at 7° from the normal to the ab plane": 0.94}, "electron_density_of_states_mass_mₑ": 0.7, "effective_density_of_conduction_states_at_300_K_per_cm3": 1.5e+19, "conduction_bottom_at": "Γ", "distance_to_the_next_conduction_band_eV": 3.0, "hole_mass_mₑ": 3.5, "hole_masses_by_direction_mₑ": {"along b": 2.8, "at 16° from the normal to the bc plane": 3.5, "at 16° from c": 4.7}, "hole_density_of_states_mass_mₑ": 3.7, "effective_density_of_valence_states_at_300_K_per_cm3": 1.8e+20, "valence_top_at": "zone-boundary point k = (0, 0, 0.5)", "distance_to_the_next_valence_band_eV": 0.1}, "ground_state": {"method": "r²SCAN", "program": "our DFT code", "energy_above_hull_meV_per_atom": 0, "magnetic_order": "none"}, "notes_on_the_results": {"notes": ["The remaining notes are on the crystal's structure and ground state.", "Only estimates put some other structures of this formula higher, so one may still be lower. They rest partly on a stored DFT result in ABINIT's r²SCAN, shifted by a fit to the scale of our DFT code's r²SCAN, and partly on a structure that a learned potential relaxed, and DFT didn't."]}, "run_times": {"this_property": ["Our DFT code, r²SCAN single point with band energies, 5 runs (5 atoms, 144 k-points): from 6 s (bands at 231 k-points) to 7 s (bands at 320 k-points) on 4 vCPUs (AMD EPYC), summing to 32 s.", "BoltzTraP2, band interpolation and Boltzmann transport (5 atoms, 3 bands, 710 irreducible k-points): 18 s on 4 vCPUs (Intel Xeon).", "Together these used 3.3 vCPU-minutes."]}}